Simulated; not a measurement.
{"formula": "Rb2Ag2PaSe4", "space_group": "C2/m", "property": "electric field gradients and quadrupole couplings", "method": {"name": "r²SCAN+rVV10", "program": "dft", "known_error": "In our tests on 74 crystals, none a known magnet or with a U, 83 quadrupole couplings lay typically 10% from the measured ones, but small ones can be far off, and in four salts with nearly degenerate d orbitals Fe's Mössbauer splittings were mostly 1.6 to 3 times too large."}, "notes": ["The gradients are for atoms at rest. Vzz is the tensor's principal value of largest size. A coupling is the size of eQVzz/h, for the isotope's tabulated quadrupole moment Q (Stone, IAEA, INDC(NDS)-0833, 2021). A site's number counts its element's sites in the structure's order.", "Spin–orbit coupling is left out, which can move the gradients at and beside Pa. In our tests it moved some heavy elements' by next to nothing, and Bi's in Bi₂Se₃ by over half.", "The gradients are those of the magnetic state, whose order, uneven filling of the orbitals or slight distortion can give a site a gradient or an asymmetry that the structure's symmetry forbids. Where it makes a site's atoms differ, the largest is given. An NQR line leaves out the hyperfine field of that order, which would split it.", "The remaining notes are on the crystal's structure and ground state.", "Few compounds of Pa have been made, so a missing competing phase is likelier than usual.", "A partly filled 5f shell has several states in r²SCAN, and a calculation can end in one that is up to 0.1 eV per atom above the lowest, with another gap and another ranking of the magnetic orders.", "r²SCAN puts the filled 5f levels of protactinium too high and the empty ones too low, so the real gap may be much wider than r²SCAN's.", "With spin–orbit coupling a gap in r²SCAN+rVV10 is usually too narrow, so it needn't be nearer the real one than the gap without.", "r²SCAN+rVV10 can choose the wrong magnetic order, or give one to a crystal that really has none."], "caution": "Some of these results are doubtful; see the notes after them.", "values": {"sites": {"Rb": {"Vzz_1e21_V_per_m2": -2.1, "asymmetry": 0.09, "Vzz_axis": "at 57° to its shortest bond (to Se)", "isotope": "87Rb", "quadrupole_coupling_size_MHz": 6.78, "highest_NQR_line_MHz": 3.39}, "Ag": {"Vzz_1e21_V_per_m2": -1.33, "asymmetry": 0.44}, "Pa": {"Vzz_1e21_V_per_m2": null}, "Se1": {"Vzz_1e21_V_per_m2": -11.1, "asymmetry": 0.99}, "Se2": {"Vzz_1e21_V_per_m2": 8.04, "asymmetry": 0.26}}}, "structure": {"cell": {"a": 15.514, "b": 4.277, "c": 8.108, "beta": 109.8}, "sites": [["Rb", "4i", 0.1353, 0, 0.5709], ["Ag", "4i", 0.3167, 0, 0.0145], ["Pa", "2a", 0, 0, 0], ["Se", "4i", 0.1934, 0, 0.1942], ["Se", "4i", 0.488, 0, 0.2355]], "relaxed_in": "r²SCAN+rVV10", "starting_structure": "a calculated one from the Alexandria database"}, "ground_state": {"method": "r²SCAN+rVV10", "program": "dft", "energy_above_hull_meV_per_atom": 0, "magnetic_order": "antiferromagnetic"}, "notes_on_the_results": {"notes": ["In 10²¹ V/m², Vzz comes out as +14.4 (asymmetry 0.65) at Pa. That isn't given as a value, since the f shell may be partly filled, and this calculation can't be relied on for which of its orbitals are filled.", "Where the asymmetry is near 1, Vzz's sign and axis say little.", "The remaining notes are on the crystal's structure and ground state.", "The ground state's moments on protactinium are the spins alone, without the orbital moments that spin–orbit coupling brings. The real moments on protactinium, and their order, may be quite different, or they may vanish.", "The ground state's band edges weren't searched for again with spin–orbit coupling, so its gap with that may be too wide."]}, "run_times": {"this_property": ["r²SCAN+rVV10 single point with electric field gradients (18 atoms, 96 k-points, spin-polarised): 10 min on 16 vCPUs (Intel Xeon)."]}}